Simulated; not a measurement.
{"formula": "BaY2O4", "space_group": "Pnma", "property": "dielectric response", "method": {"name": "r²SCAN perturbation theory, at 0 K", "program": "dft", "known_error": "In our tests against measurements, in r²SCAN, electronic permittivities of main-group and closed-shell compounds were typically 4% too high (65 crystals), and static ones under 20 were 4% off (85, mostly measured at room temperature)."}, "notes": ["The indices and the reflectance, at normal incidence, hold well below the gap and above the vibrations, and the polarisability is by Clausius and Mossotti's relation. A single permittivity is a mean over directions, and the single index and the reflectance follow from the mean electronic permittivity. The principal indices are listed lowest first, and the birefringence is their spread.", "Tensors have x along a and y in the plane of a and b, and a Born tensor is that of the atom at its site's listed position, with a row for each direction of the field. An element's sites are numbered in the structure's order.", "The listed frequencies are harmonic, at Γ and transverse, with each degenerate set given once. Stability away from Γ wasn't calculated.", "The remaining notes are on the crystal's structure and ground state.", "The gap in r²SCAN is typically 20 to 30% too narrow, by our tests."], "caution": "The crystal's structure or ground state is in some doubt; see the notes after the results.", "values": {"static_permittivity": 17.9, "electronic_permittivity": 4.01, "ionic_permittivity": 13.9, "refractive_index": 2.0, "principal_refractive_indices": [1.99, 1.996, 2.019], "birefringence": 0.029, "reflectance_below_the_gap": 0.111, "electronic_polarisability_Å3_per_formula_unit": 13.0, "static_permittivity_tensor": [[17.6, 0, 0], [0, 18.7, 0], [0, 0, 17.5]], "electronic_permittivity_tensor": [[3.96, 0, 0], [0, 4.07, 0], [0, 0, 3.98]], "born_charges_e": [{"site": "Ba", "mean": 2.67, "tensor": [[2.89, 0, 0.09], [0, 2.56, 0], [0.08, 0, 2.57]]}, {"site": "Y1", "mean": 3.79, "tensor": [[3.5, 0, -0.13], [0, 3.94, 0], [-0.13, 0, 3.94]]}, {"site": "Y2", "mean": 3.74, "tensor": [[3.56, 0, -0.21], [0, 4.08, 0], [-0.14, 0, 3.56]]}, {"site": "O1", "mean": -2.56, "tensor": [[-2.49, 0, -0.14], [0, -2.72, 0], [0.01, 0, -2.48]]}, {"site": "O2", "mean": -2.55, "tensor": [[-2.9, 0, -0.08], [0, -2.66, 0], [-0.08, 0, -2.09]]}, {"site": "O3", "mean": -2.54, "tensor": [[-2.39, 0, 0.12], [0, -2.71, 0], [0.12, 0, -2.53]]}, {"site": "O4", "mean": -2.55, "tensor": [[-2.18, 0, 0.28], [0, -2.49, 0], [0.39, 0, -2.97]]}], "infrared_active_frequencies_cm-1": [76, 76, 82, 96, 109, 123, 138, 138, 158, 168, 197, 205, 215, 243, 259, 260, 277, 287, 288, 292, 329, 332, 360, 371, 373, 409, 463, 476, 534, 544, 562, 570], "permittivity_that_each_adds": [0.01, 0.16, 0.01, 0.32, 0.02, 0.0, 0.22, 1.27, 1.03, 0.01, 0.05, 0.03, 0.0, 0.23, 0.06, 4.58, 2.69, 0.03, 2.4, 0.01, 0.0, 0.05, 0.0, 0.09, 0.44, 0.18, 0.0, 0.01, 0.0, 0.0, 0.0, 0.01], "other_optical_frequencies_cm-1": [56, 63, 67, 80, 83, 93, 95, 103, 104, 111, 112, 126, 129, 133, 149, 183, 191, 203, 204, 216, 222, 247, 263, 270, 277, 288, 294, 304, 314, 317, 321, 325, 326, 328, 358, 359, 360, 372, 375, 375, 383, 399, 420, 422, 475, 479, 538, 571, 574], "highest_polar_longitudinal_frequency_cm-1": 583}, "structure": {"cell": {"a": 10.412, "b": 3.455, "c": 12.126}, "sites": [["Ba", "4c", 0.2468, 0.25, 0.149], ["Y", "4c", 0.0736, 0.25, 0.3888], ["Y", "4c", 0.078, 0.25, 0.8911], ["O", "4c", 0.0709, 0.25, 0.5742], ["O", "4c", 0.2906, 0.25, 0.8406], ["O", "4c", 0.384, 0.25, 0.5183], ["O", "4c", 0.4814, 0.25, 0.283]], "relaxed_in": "r²SCAN", "starting_structure": "a calculated one from the Materials Project"}, "ground_state": {"method": "r²SCAN", "program": "dft", "energy_above_hull_meV_per_atom": 0, "magnetic_order": "none"}, "notes_on_the_results": {"notes": ["Of the 13.9 that the ions add to the mean permittivity, 4.58 comes from the vibration at 260 cm⁻¹ (kinetic energy 80% O and 19% Y), 2.69 from that at 277 cm⁻¹ (69% O and 30% Y) and 2.40 from that at 288 cm⁻¹ (78% O and 22% Y). The lowest vibration that adds 0.1 or more is at 76 cm⁻¹ (54% Ba and 41% Y), and adds 0.16. The polar vibrations' mean frequency, weighted by what each adds and taken over inverse squares, is 206 cm⁻¹.", "The lowest optical vibration's kinetic energy is 72% Ba and 22% Y, and the highest one's 96% O.", "The structure's symmetry forbids piezoelectricity.", "The remaining notes are on the crystal's structure and ground state.", "Learned potentials relaxed some other structures of this formula and put them higher, and DFT didn't calculate them, so one may still be lower."]}, "run_times": {"this_property": ["r²SCAN DFPT Γ-point phonons, permittivity and Born charges with their ground state (28 atoms, 24 k-points, 24-point k-mesh for the field's response in a reduced basis): 6.9 min on 16 vCPUs (AMD EPYC)."]}}